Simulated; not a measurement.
{"material": "amorphous SiO₂/largely crystalline HfO₂ with an oxide layer of 75% Ta and 25% In", "family": "dipole layers between amorphous silica and largely crystalline hafnia", "design": {"dopant": "In", "codopant": "Ta", "share": 75}, "added_cations_1e14_per_cm2": {"In": 1.81, "Ta": 5.44}, "method": "Learned potentials made this structure. NEP89 quenched the two films, and PET-MAD relaxed them, and then, with every mass set to 25 u, melted the middle of the stack at 5000 K, held it at 3200 K for 4.5 ps, cooled it to 1400 K in 9 ps and then to 100 K, and relaxed it. r²SCAN in our DFT code at 500 eV (PAW, Γ point, dipole correction) then relaxed it for up to 12 steps, towards 0.12 eV/Å. Atoms tagged 0 stayed where the potentials put them, and those tagged 2 moved as one body. The undoped stacks' and crystalline oxides' values were calculated beforehand in our DFT code, with the same PAW files. A threshold shift is the vacuum step of a blank, which is the same stack with a layer of HfO₂, less this stack's.", "check_against_measurements": {"summary": "This method missed its check against measured shifts twice. At first, against the stack with no layer, only three of La, Al, Y, Mg and Sc had the right sign, where four were asked. The blank was brought in after that, and Ti, Ta, Sr and three lanthanides were tried, the last with Y standing in for them in the melt. Differences between layers were then 0.32 V off (root mean square), where 0.25 was allowed and predicting no change gives 0.44. Against the blank, ten of the 11 shifts were too negative, and two of the three measured as positive weren't reproduced. The most negative shift was about twice the largest reported for it, and for the four new elements with negative measured shifts, differences were no better than predicting none. So the check supports a large change's direction, and not its size. Most measured doses are unknown, and two values are inferred from abstracts. The other elements, and the gap, thickness and energy, are unchecked.", "properties": {"threshold shift": {"bar": "missed, with differences between layers 0.32 V off, where 0.25 was allowed and predicting no change gives 0.44, and two of three measured positive shifts not reproduced", "least_change_taken_as_resolved": "0.75 V"}}}, "limits": "There is no silicon channel, gate metal or fixed charge, and the layer was put at the interface by hand. The potentials have no explicit long-range electrostatics. PET-MAD's energies favour large dipoles more than r²SCAN's do, so it probably exaggerates differences between layers. The slab's free faces can set its gap. The melt's height is fixed by an assumed volume for each oxide, which the added thickness mostly repeats.", "zero_of_the_shifts": "The blank only adds HfO₂ to HfO₂, which should shift nothing, yet its vacuum step lies 0.26 ± 0.05 V from that of the stack with no layer, for an unknown cause. So the zero of these shifts is unsure by about that much, and those from the blank were mostly more negative than the measured ones. This layer's mean shift is negative from the blank and positive from the stack with no layer, so the calculation doesn't show which way it moves a threshold.", "cells": 125, "threshold_shift_V": {"mean": -0.148, "standard_error": 0.063}, "added_thickness_angstrom": {"mean": 3.119, "standard_error": 0.023}, "slab_gap_r2SCAN_plus_HSE06_opening_eV": {"mean": 4.544, "standard_error": 0.048}, "energy_per_cation_from_crystalline_oxide_eV": {"mean": 0.258, "standard_error": 0.028}, "single_cells_shifts_V": [-0.09, -0.34, -0.26, -1.4, 0.2, 0.75, 0.12, -1.09, -0.17, -0.39, -0.96, -0.68, 0.24, -0.08, 0.97, -1.5, -0.12, -0.21, -0.9, -0.09, 0.75, -0.81, -0.54, -0.5, -0.05, -0.99, -0.41, 0.31, 0.28, -0.02, -0.6, -0.62, 0.91, 0.7, -1.86, -0.4, -0.98, 1.64, 0.35, -0.46, 0.29, -0.57, -0.8, 0.22, 0.24, 0.62, 0.91, 0.04, -0.37, 0.49, 0.38, 0.06, 0.47, -0.75, 0.04, -1.41, 0.59, 0.11, -1.04, 0.27, 0.35, 0.33, 0.44, -0.54, -0.05, -0.45, 0.21, 0.54, -0.89, 0.15, 0.07, 0.49, -0.82, -0.42, -1.07, -0.04, -0.74, -0.59, -0.39, -0.71, 0.26, 0.58, -1.29, -0.35, -0.47, -0.13, -1.99, -0.52, -0.72, 0.3, 0.54, 0.61, 0.02, 0.79, -0.35, -1.51, -0.87, -0.28, -1.38, 0.09, 0.61, 0.53, 0.16, -0.23, 0.32, 1.38, -1.05, 0.23, -0.57, -0.15, 0.67, 1.22, 2.2, -0.45, -0.35, -0.62, 0.63, -0.36, -0.33, 0.84, -0.21, -1.35, -0.7, 0.13, -0.77], "report": "Means over 125 cells, each ± its standard error. Of its oxygens, 33% also bind Si and 49% Hf. Its depths have a standard deviation of 2.1 Å.\nTa: effective coordination number 4.9, with Ta–O bonds of 1.93 Å. Of its oxygens, 23% also bind Si and 57% Hf. Its depths have a standard deviation of 1.7 Å.\nAgainst the stack with no layer, Si–O–Si bridges change by −0.8 ± 0.2 a cell, and oxygens on just one Si by +1.8 ± 0.3. Against the blank, whose HfO₂ itself opens about two bridges, they change by +1.2 ± 0.2 and −2.4 ± 0.3.\nThickness added to the stack with no layer: +3.12 ± 0.02 Å. The melt was held 3.02 Å taller, by an assumed 41.6 Å³ for each added cation with its oxygen, so this thickness mostly repeats an input.\nGap of the whole slab: 4.54 ± 0.05 eV, against 5.09 in the blank. It is r²SCAN's mean of 3.44 eV, plus the 1.11 eV that HSE06 adds in 4 of the cells.\nIn r²SCAN the highest filled state lies 95% on O, with 32% in the two unmelted outer layers. In r²SCAN the lowest empty state lies 44% on O, 26% on Ta, 20% on In, 8% on Hf, with 5% in the two unmelted outer layers. A state's shares are as our DFT code divides it among the atoms, and another division would give other shares.\nEnergy to take in a cation from In₂O₃ (space group 206, relaxed in r²SCAN in VASP) and Ta₂O₅ (space group 15, relaxed in r²SCAN in VASP): +0.26 ± 0.03 eV. It includes what the fast quench leaves in the glass.\nr²SCAN's root mean square force on the melted atoms was 0.17 eV/Å before it relaxed them. The largest force left in a cell has a median of 0.10 eV/Å, and is at most 1.90.", "run_times": ["melt and quench of 2 cells with the learned potential PET-MAD, 64 runs (170 atoms): 2,376 to 5,275 s each on 4 vCPUs (AMD EPYC, Intel Xeon).", "r²SCAN relaxation in our DFT code, 128 runs (170 atoms): 103 to 959 s each on 16 vCPUs (AMD EPYC, Intel Xeon).", "HSE06 single point in our DFT code, 4 runs (170 atoms): 453 to 756 s each on 16 vCPUs (AMD EPYC, Intel Xeon)."]}